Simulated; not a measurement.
{"formula": "ZnSeO4·H2O", "space_group": "C2/c", "property": "surface energy and band edges", "of": {"face": "(1 1 1)", "termination": "O, with O at 0.78 Å beneath it as cut"}, "method": {"name": "r²SCAN on a slab, with HSE06 for the band edges that are marked so", "program": "dft", "known_error": "In our tests on ten faces, ionisation energies were on average 0.4 eV off in HSE06 and 0.8 in r²SCAN, and up to 1.1 and 1.7 too low (MgO), and seven faces' affinities 0.3 and 0.4 eV off on average, and up to 0.9 and 1.2; the surface energy is untested."}, "notes": ["The band edges are the crystal's own, and leave out the face's states in the gap.", "The cut isn't flat, but goes round some atoms.", "The cut breaks 7.2 Zn–O (2.06 to 2.20 Å) bonds per nm², besides 3.6 H···O (1.75 Å) hydrogen bonds, for the two new faces together.", "The slab is bare and stoichiometric. A learned potential (PET-OMat) chose its cut and starting positions, from which r²SCAN relaxed it, with its middle held. A reconstruction may have been missed.", "The remaining notes are on the crystal's structure and ground state.", "The gap in r²SCAN is typically 20 to 30% too narrow, by our tests."], "caution": "Some of these results are doubtful; see the notes after them.", "values": {"surface_energy_J_per_m2": 0.42, "ionisation_energy_eV": 8.3, "electron_affinity_eV": 4.62, "ionisation_energy_hse06_eV": 9.32, "electron_affinity_hse06_eV": 4.21, "gap_at_face_eV": 3.13, "filled_surface_states_above_valence_top_eV": 0.54, "tensile_surface_stress_averaged_over_directions_N_per_m": 1.0, "outer_atoms_move_out_from_slab_middle_A": {"O": 0.05}}, "structure": {"cell": {"a": 6.997, "b": 8.063, "c": 7.62, "beta": 116.27}, "sites": [["Zn", "4c", 0.25, 0.25, 0], ["H", "8f", 0.081, 0.0485, 0.7025], ["Se", "4e", 0, 0.4149, 0.25], ["O", "4e", 0, 0.8788, 0.25], ["O", "8f", 0.0124, 0.3002, 0.078], ["O", "8f", 0.2158, 0.467, 0.8456]], "relaxed_in": "r²SCAN", "starting_structure": "a calculated one from the Materials Project", "slab": {"atoms": 90, "thickness_A": 17.4, "surface_cell": {"a": 5.34, "b": 10.5, "gamma": 98.0}}}, "ground_state": {"method": "r²SCAN", "program": "dft", "energy_above_hull_meV_per_atom": 0, "magnetic_order": "none"}, "notes_on_the_results": {"notes": ["Relaxing moves H atoms by up to 1.0 Å, so the values are of a face that has rearranged, and may no longer end as it was cut.", "Another cut of this face gives 0.41 J/m²."]}, "run_times": {"this_property": ["The learned potential PET-OMat, first guess at the structure, which DFT may not use (18 atoms): 11 s on 4 vCPUs (AMD EPYC).", "The learned potential PET-OMat, screening and relaxations of candidate slabs, 3 runs (at most 128 atoms): from 3.8 min (1 face) to 17 min (12 faces) on 16 vCPUs (AMD EPYC), summing to 25 min.", "r²SCAN relaxation in a fixed cell, 10 runs (cell with vacuum): from 17 s (54 atoms, 9 k-points, 5 steps) to 1.8 min (108 atoms, 6 k-points, 14 steps) on 16 vCPUs (AMD EPYC), summing to 7.0 min.", "r²SCAN single point, 13 runs (cell with vacuum): from 11 s (54 atoms, 6 k-points) to 33 s (90 atoms, 8 k-points) on 16 vCPUs, summing to 4.0 min.", "r²SCAN single point, 5 runs: from 10 s (18 atoms, 54 k-points) to 24 s (54 atoms, 4 k-points, cell with vacuum) on 4 vCPUs (AMD EPYC), summing to 82 s.", "r²SCAN single point with band energies, 5 runs (cell with vacuum): from 43 s (90 atoms, 9 k-points, bands at 20 k-points) to 61 s (108 atoms, 6 k-points, bands at 17 k-points) on 16 vCPUs (AMD EPYC), summing to 4.6 min.", "r²SCAN single point with band energies, 2 runs (18 atoms, bands at 1 k-point): 6 s (30 k-points) and 8 s (45 k-points) on 4 vCPUs.", "HSE06 single point, 6 runs: from 12 s (18 atoms, 30 k-points) to 90 s (72 atoms, 4 k-points, cell with vacuum) on 16 vCPUs (AMD EPYC), summing to 5.8 min.", "Together these used 12 vCPU-hours.", "These runs were for 5 cuts of its faces together."]}}